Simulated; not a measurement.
{"formula": "BaZnO2", "space_group": "P3_121", "property": "Raman spectrum", "method": {"name": "harmonic modes at Γ, from force constants, Born charges and Raman tensors by perturbation theory in r²SCAN, with Placzek's formula for a powder's areas at 532 nm and 300 K, off resonance", "program": "The DFT code, with our own scripts for the modes, their symmetries and their areas", "known_error": "In our tests on 40 insulators, half of 110 measured Raman lines were met within 1.4%, and nine in ten within 7%; the line of largest area was the one that is measured strongest in 8 of 10 crystals (whose spectra we took from memory), and no efficiency was set against a measured one."}, "notes": ["Strongest means of largest area. Widths aren't calculated, and a narrow line may stand taller.", "Polar modes are given at their transverse frequencies, with only the Raman area that is scattered near those. Their longitudinal and oblique waves scatter at other frequencies, and are left out of the lines, the total and the shares.", "Stability away from Γ wasn't calculated.", "The remaining notes are on the crystal's structure and ground state.", "The gap in r²SCAN is typically 20 to 30% too narrow, by our tests."], "caution": "Some of these results are doubtful; see the notes after them.", "structure": {"cell": {"a": 5.881, "c": 6.729}, "sites": [["Ba", "3a", 0.346, 0, "1/3"], ["Zn", "3b", 0.4162, 0, "5/6"], ["O", "6c", 0.1272, 0.7036, 0.9593]], "relaxed_in": "r²SCAN", "starting_structure": "a measured one from the Crystallography Open Database"}, "values": {"lines_allowed_by_symmetry": 16, "strongest_line_cm-1": 136, "strongest_line_percent_of_area": 26, "strongest_line_efficiency_1e-9_per_cm_per_sr": 75, "total_efficiency_1e-9_per_cm_per_sr": 290, "lines": [{"frequency_cm-1": 76, "symmetry": "E", "area_percent_of_strongest": 3, "kinetic_energy_and_motion": "Ba 76%"}, {"frequency_cm-1": 97, "symmetry": "A1", "area_percent_of_strongest": 27, "kinetic_energy_and_motion": "Ba 99%"}, {"frequency_cm-1": 98, "symmetry": "E", "area_percent_of_strongest": 18, "kinetic_energy_and_motion": "Ba 87%"}, {"frequency_cm-1": 136, "symmetry": "A1", "area_percent_of_strongest": 100, "kinetic_energy_and_motion": "Zn 93%"}, {"frequency_cm-1": 166, "symmetry": "E", "area_percent_of_strongest": 55, "kinetic_energy_and_motion": "Zn 44%, O 40%, Ba 15%"}, {"frequency_cm-1": 261, "symmetry": "E", "area_percent_of_strongest": 49, "kinetic_energy_and_motion": "O 67%, Zn 31%"}, {"frequency_cm-1": 278, "symmetry": "A1", "area_percent_of_strongest": 29, "kinetic_energy_and_motion": "O 99%"}, {"frequency_cm-1": 323, "symmetry": "E", "area_percent_of_strongest": 24, "kinetic_energy_and_motion": "O 94%"}, {"frequency_cm-1": 506, "symmetry": "A1", "area_percent_of_strongest": 35, "kinetic_energy_and_motion": "O 96%; stretches Zn–O"}, {"frequency_cm-1": 629, "symmetry": "E", "area_percent_of_strongest": 16, "kinetic_energy_and_motion": "O 97%; stretches Zn–O"}], "other_lines_cm-1": [138, 190, 210, 225, 269, 512], "optical_modes_by_where_symmetry_allows_them": {"Raman": "5A1", "infrared": "6A2", "Raman and infrared": "11E"}, "mean_electronic_permittivity": 3.88}, "ground_state": {"method": "r²SCAN", "program": "dft", "energy_above_hull_meV_per_atom": 0, "magnetic_order": "none"}, "notes_on_the_results": {"notes": ["Of the 16 lines, 10 are described in full. What is described has about 91% of the area, and takes in the 8 strongest.", "With a least direct gap of only 2.87 eV in r²SCAN, the Raman strengths are rough, and in our test a gap of 1.2 eV gave ZnO the wrong strongest line. They grow fast as a gap narrows, so any error in the gap shows in them, and a laser of 2.33 eV that is near the real gap, or above it, gives other strengths, by resonance."]}, "run_times": {"this_property": ["r²SCAN DFPT Γ-point phonons, permittivity and Born charges with their ground state (12 atoms, 100 k-points, 144-point k-mesh for the field's response in a reduced basis): 3.6 min on 16 vCPUs (AMD EPYC).", "r²SCAN DFPT Raman tensors and χ⁽²⁾ with their ground state (12 atoms, 4×4×4 k-mesh, 384-point k-mesh for the field's response in a reduced basis): 32 min on 16 vCPUs (Intel Xeon).", "Together these used 9.4 vCPU-hours."]}}